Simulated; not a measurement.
{"formula": "W2MoSi6", "space_group": "C222", "property": "relaxed structure and formation energy", "method": {"name": "r²SCAN", "program": "our DFT code", "known_error": "On alloys and other crystals with few anions or none in our tests, it missed measured formation enthalpies by 0.05 eV per atom and volumes by 1.5% on average. Its competing phases and elements may have used any of our builds. Put on one zero, their energies agreed within 0.13 meV per atom in nine of ten, but about one magnetic run in fifty ended in another state."}, "notes": ["A learned potential took the relaxation's first steps, and DFT finished it. No distortion of lower symmetry was looked for, except any that an order of spins or orbitals brings, so the crystal may be unstable against one.", "The values with spin–orbit coupling rest on a further run, with no atom moved. All the others leave it out. In our tests on six compounds, our DFT code and VASP differed by 0.01 eV per atom on average in the coupling's effect on the formation energy.", "The hull is built from a list of measured and predicted phases of these elements, in the same method. Most of those were relaxed by a learned potential and then loosely by DFT, which in a few left the potential's cell as it was.", "In our tests the cohesive energies of 22 transition metals missed by 0.4 eV per atom on average, and a compound carries its elements' errors in proportion.", "A label such as Si1 counts that element's sites, in the structure's order.", "The formation energy is relative to bcc W, bcc Mo and diamond Si."], "caution": "Some of these results are doubtful; see the notes after them.", "structure": {"cell": {"a": 4.58, "b": 7.938, "c": 6.597}, "sites": [["W", "4k", 0.25, 0.25, 0.6669], ["Mo", "2a", 0, 0, 0], ["Si", "4g", 0, 0.3371, 0], ["Si", "8l", 0.2463, 0.4182, 0.3328]], "relaxed_in": "r²SCAN", "before_relaxation": {"source": "a calculated one from the Alexandria database", "space_group": "C222", "cell": {"a": 4.61, "b": 7.993, "c": 6.637}, "sites": [["W", "4k", 0.25, 0.25, 0.6668], ["Mo", "2a", 0, 0, 0], ["Si", "4g", 0, 0.337, 0], ["Si", "8l", 0.2465, 0.4182, 0.3327]]}}, "values": {"formation_energy_eV_per_atom": -0.309, "energy_above_hull_meV_per_atom": 57, "cohesive_energy_eV_per_atom": 5.82, "band_gap_eV": 0.0, "states_at_fermi_level_per_eV_per_atom": 0.008, "unenhanced_sommerfeld_coefficient_mJ_per_K2_per_mol_of_atoms": 0.018, "density_g_per_cm3": 8.75, "volume_Å3_per_atom": 13.33, "magnetic_order": "none", "formation_energy_with_spin_orbit_eV_per_atom": -0.291, "band_gap_with_spin_orbit_eV": 0.0, "states_at_fermi_level_with_spin_orbit_per_eV_per_atom": 0.009, "dimensions_of_bonding": 3, "is_polar": false, "nearest_neighbours_Å": {"Si–Si": 2.55, "Mo–Si": 2.57, "W–Si": 2.57}, "neighbours": {"W": "10 Si at 2.57 to 2.67 Å, 2 Mo at 3.17 Å and 2 W at 3.18 Å", "Mo": "10 Si (4 at 2.57, 4 at 2.63 and 2 at 2.68 Å) and 4 W at 3.17 Å", "Si1": "5 Si (2 at 2.55, 1 at 2.59 and 2 at 2.67 Å), 2 W at 2.57 Å and 3 Mo (2 at 2.63 and 1 at 2.68 Å)", "Si2": "5 Si at 2.55 to 2.67 Å, 1 Mo at 2.57 Å and 4 W at 2.58 to 2.67 Å"}, "lowest_mixture_of_other_formulas": [{"formula": "W3MoSi8", "space_group": "P4/mmm", "share_of_atoms": 0.667, "formation_energy_eV_per_atom": -0.353, "structure_is_from": "our own calculations"}, {"formula": "WMoSi4", "space_group": "P4/mmm", "share_of_atoms": 0.333, "formation_energy_eV_per_atom": -0.392, "structure_is_from": "the Materials Project"}], "energy_above_that_mixture_meV_per_atom": 57}, "notes_on_the_results": {"notes": ["The states at the Fermi level are averaged over about 0.1 eV. The mesh of k-points doesn't resolve so few, so they and the Sommerfeld coefficient are only rough.", "Another structure of this formula, one from our own calculations in space group C2/m, lies 57 meV per atom below the crystal. That structure has a formation energy of −0.366 eV per atom and 13.4 Å³ per atom, and is listed with 9 atoms in its primitive cell. On its own mesh of k-points, that structure's gap is zero in r²SCAN.", "No lower state came from starting with parallel spins.", "Any gap is under 0.05 eV, as the valence and conduction bands touch or nearly do.", "With spin–orbit coupling it has no gap, as the valence and conduction bands touch. Without it there is none, as they touch.", "Its bands, in r²SCAN, touch or overlap only slightly, and that functional can close a real gap."]}, "run_times": {"relaxation_and_ground_state": ["The learned potential PET-MAD, first guess at the structure, which DFT may not use (9 atoms): 10 s on 4 vCPUs (AMD EPYC).", "Our DFT code, r²SCAN single point, 6 runs (9 atoms): from 7 s (320 k-points, light settings) to 14 s (768 k-points) on 4 vCPUs (AMD EPYC), summing to 59 s.", "Our DFT code, r²SCAN relaxation (9 atoms, 180 k-points, 5 steps): 10 s on 4 vCPUs (AMD EPYC).", "Our DFT code, r²SCAN single point with band energies, 2 runs (9 atoms, 400 k-points): 13 s (bands at 301 k-points) and 22 s (bands at 1,062 k-points) on 16 vCPUs (Intel Xeon).", "Our DFT code, r²SCAN single point with band energies, 2 runs (9 atoms, 400 k-points): 7 s (bands at 20 k-points) and 11 s (bands at 11 k-points) on 4 vCPUs (AMD EPYC).", "Our DFT code, r²SCAN single point with density of states (9 atoms, 245 k-points, 1,960-point k-mesh for the density of states): 7 s on 16 vCPUs (Intel Xeon).", "Our DFT code, r²SCAN+SOC single point with density of states (9 atoms, 245 k-points, 1,960-point k-mesh for the density of states): 30 s on 16 vCPUs (Intel Xeon).", "Our DFT code, r²SCAN+SOC single point with band energies (9 atoms, 245 k-points, bands at 10 k-points): 10 s on 16 vCPUs (Intel Xeon).", "Together these used 28 vCPU-minutes."]}}